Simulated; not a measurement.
{"formula": "BaFe(PO4)2", "space_group": "C2/m", "property": "Bader charges", "method": {"name": "r²SCAN+U (U = 2.5 eV on Fe), with Bader's analysis of the density", "program": "our DFT code", "known_error": "In our tests on over 100 crystals, our DFT code's and VASP's mean charges of an element differed by 0.01 e in the median, and by about 0.3 e at most, in perchlorates, where our DFT code's match a calculation with all the electrons."}, "notes": ["Sites are numbered by element in the order of the structure's list, and are given only where an element's atoms differ by 0.05 e or more.", "A Bader charge is not an oxidation state: in a salt it's usually smaller, and in an alloy it also counts how the atoms share the space.", "Our own script averages the atoms' charges, and gives any maximum of the density on a bond between two like atoms of a non-metal or metalloid to those atoms.", "Electrons between the atoms, as in an electride, count as an atom's unless the density has a maximum there.", "The remaining notes are on the crystal's structure and ground state.", "r²SCAN+U can choose the wrong magnetic order, or give one to a crystal that really has none."], "caution": "The crystal's structure or ground state is in some doubt; see the notes after the results.", "values": {"mean_charges_e": {"Ba": 1.72, "Fe": 2.09, "P": 3.88, "O": -1.45}, "charges_of_unlike_sites_e": {"O1": -1.38, "O2": -1.51, "O3": -1.44}, "mean_basin_volumes_Å3": {"Ba": 24.9, "Fe": 7.0, "P": 2.8, "O": 15.3}}, "structure": {"cell": {"a": 8.015, "b": 5.238, "c": 7.75, "beta": 95.85}, "sites": [["Ba", "2a", 0, 0, 0], ["Fe", "2c", 0, 0, 0.5], ["P", "4i", 0.3752, 0, 0.7008], ["O", "4i", 0.2374, 0, 0.5491], ["O", "4i", 0.3155, 0, 0.881], ["O", "8j", 0.0149, 0.2593, 0.3144]], "relaxed_in": "r²SCAN+U (U = 2.5 eV on Fe)", "starting_structure": "a calculated one, made by putting other elements into a structure from the Materials Project or the Crystallography Open Database and relaxing it with the learned potential PET-OMat"}, "ground_state": {"method": "r²SCAN+U", "program": "our DFT code", "energy_above_hull_meV_per_atom": 57, "magnetic_order": "ferromagnetic", "kind_of_order_is_decided_in_this_method": false}, "notes_on_the_results": {"notes": ["The remaining notes are on the crystal's structure and ground state.", "The magnetic order is undecided, since the lowest states are too close to rank with confidence.", "The ground state's Fermi level lies about 0.3 eV below a gap of about 2.1 eV, with 1 hole between them for every 12 atoms.", "The crystal comes out as a metal with its U, which suits insulators: a U favours moments, and an order of charges or orbitals that would open a gap can be missed."]}, "run_times": {"this_property": ["Our DFT code, r²SCAN+U single point with Bader charges (12 atoms, 1,024 k-points, spin-polarised): 85 s on 16 vCPUs (AMD EPYC)."]}}